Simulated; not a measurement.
{"material": "amorphous SiO₂/largely crystalline HfO₂ with an oxide layer of 75% Sc and 25% Ba", "family": "dipole layers between amorphous silica and largely crystalline hafnia", "design": {"dopant": "Ba", "codopant": "Sc", "share": 75}, "added_cations_1e14_per_cm2": {"Ba": 1.81, "Sc": 5.44}, "method": "Learned potentials made this structure. NEP89 quenched the two films, and PET-MAD relaxed them, and then, with every mass set to 25 u, melted the middle of the stack at 5000 K, held it at 3200 K for 4.5 ps, cooled it to 1400 K in 9 ps and then to 100 K, and relaxed it. r²SCAN at 500 eV (PAW, Γ point, dipole correction) then relaxed it for up to 12 steps, towards 0.12 eV/Å. Atoms tagged 0 stayed where the potentials put them, and those tagged 2 moved as one body. The undoped stacks' and crystalline oxides' values were calculated beforehand in the DFT code, with the same PAW files. A threshold shift is the vacuum step of a blank, which is the same stack with a layer of HfO₂, less this stack's.", "check_against_measurements": "This method missed its check: for six elements, differences between mean shifts were 0.32 V off, where 0.25 was allowed and predicting no change gives 0.44. That supports a large change's direction, and not its size. The other quantities are unchecked. No measured shift was compared for Ba. Measured with Sc alone, in other stacks: −0.05 V for a whole film of its oxide, with fixed charge taken out (Adachi et al., ECS Transactions 11(4), 157, 2007).", "limits": "There is no silicon channel, gate metal or fixed charge, and the layer was put at the interface by hand. The potentials have no explicit long-range electrostatics. PET-MAD's energies favour large dipoles more than r²SCAN's do, so it probably exaggerates differences between layers. The slab's free faces can set its gap. The melt's height is fixed by an assumed volume for each oxide, which the added thickness mostly repeats.", "note": "This is one small glass. Its step scatters from glass to glass by 0.6 to 1.2 V, depending on the layer, so only the mean of many is a prediction. A state's shares are as the DFT code divides it among the atoms, and another division would give other shares.", "zero_of_the_shifts": "The blank only adds HfO₂ to HfO₂, which should shift nothing, yet its vacuum step lies 0.26 ± 0.05 V from that of the stack with no layer, for an unknown cause. So the zero of these shifts is unsure by about that much, and those from the blank were mostly more negative than the measured ones.", "threshold_shift_of_all_cells_V": {"mean": -0.555, "standard_error": 0.081, "cells": 128, "mean_from_the_stack_with_no_layer": -0.291}, "r2SCAN": {"vacuum_step_hafnia_less_silica_eV": -2.149, "slab_gap_eV": 3.15, "highest_filled_state_shares": {"O": 0.94, "Si": 0.04, "Hf": 0.0, "Sc": 0.0, "Ba": 0.02}, "lowest_empty_state_shares": {"O": 0.4, "Si": 0.0, "Hf": 0.57, "Sc": 0.03, "Ba": 0.0}, "threshold_shift_V": 0.76, "largest_force_left_eV_per_angstrom": 0.059, "dopants": {"Ba": {"effective_coordination_number": 6.05, "oxygen_bond_angstrom": 2.742, "share_of_its_oxygens_on_Si": 0.71, "share_of_its_oxygens_on_Hf": 0.36}, "Sc": {"effective_coordination_number": 4.8, "oxygen_bond_angstrom": 2.063, "share_of_its_oxygens_on_Si": 0.46, "share_of_its_oxygens_on_Hf": 0.58}}, "Si_O_Si_bridges": 40, "oxygens_on_one_Si": 16, "O_O_bonds": 0}, "structure_from_the_learned_potentials": {"cell_angstrom": [10.5, 10.5, 29.0], "elements": "O O O Si O O Si Si O O O O O O Si O O Si Si O O O Si O O Si Si Si Si O O O Si Si O O O O O O O O O Si O Si O O O O O O Si Si Si O Si O Si O Si O O Si O Si Si O O O O O O O Hf O O O Hf O O O Hf O O O O Hf Hf Hf O Hf Hf Hf O Hf Hf O Hf O Hf Hf O O O Hf Hf O O O O O Hf O O O Hf O O O Hf Hf O Hf O Hf Hf O O O O O O O O O Hf O O O O O O O O Sc O O Sc O O Sc Sc O O O O O O Sc Ba Ba Sc", "tags": "0010101110110011100001100000111101010111100011001100110001111111000011002121222112111212221121211121112122122111121222122221211111122211222212121111111111111111111", "positions_angstrom": [[1.993, 1.491, 8.865], [4.124, 2.274, 7.469], [2.855, 7.906, 11.99], [9.264, 4.665, 5.944], [1.825, 10.169, 11.649], [5.684, 2.677, 5.437], [4.898, 9.089, 9.19], [3.787, 3.955, 11.224], [8.451, 8.614, 9.792], [8.797, 4.752, 7.499], [6.342, 6.69, 14.986], [0.833, 5.762, 9.757], [2.145, 7.383, 7.929], [10.11, 0.345, 8.621], [6.576, 5.248, 10.766], [4.436, 0.448, 13.684], [3.553, 3.474, 9.712], [0.971, 0.713, 7.858], [4.201, 2.12, 5.863], [4.209, 0.537, 5.501], [8.827, 8.846, 5.954], [4.123, 2.67, 12.144], [8.698, 10.254, 9.245], [0.707, 1.694, 6.575], [6.186, 9.282, 5.933], [2.077, 8.446, 6.696], [9.853, 7.606, 6.264], [4.667, 9.713, 6.321], [4.64, 2.06, 13.564], [8.482, 0.505, 10.593], [7.66, 4.466, 11.679], [6.743, 4.77, 9.206], [0.854, 7.152, 8.893], [8.826, 3.363, 11.354], [7.365, 2.613, 7.568], [5.052, 4.98, 11.261], [4.688, 10.034, 7.91], [3.407, 8.984, 9.741], [0.546, 6.285, 12.427], [0.893, 8.315, 10.043], [10.044, 10.289, 15.204], [10.065, 7.369, 7.89], [2.804, 2.816, 5.29], [7.881, 3.848, 8.486], [5.944, 9.388, 10.439], [7.704, 1.729, 13.832], [1.689, 9.894, 7.301], [1.978, 3.761, 7.567], [10.355, 3.92, 11.487], [6.941, 6.826, 10.932], [3.549, 8.567, 6.02], [7.71, 10.076, 7.957], [2.226, 8.849, 10.814], [0.861, 5.184, 11.31], [2.926, 2.761, 8.436], [8.186, 3.61, 5.271], [1.425, 3.113, 6.181], [5.837, 7.784, 8.724], [0.957, 9.509, 15.304], [7.634, 0.122, 14.032], [6.911, 8.111, 9.953], [8.613, 2.258, 12.56], [6.221, 2.434, 13.733], [7.522, 6.749, 16.102], [9.304, 6.249, 5.528], [7.235, 2.443, 5.946], [7.643, 9.903, 6.347], [7.726, 0.898, 5.655], [8.68, 3.151, 9.733], [2.426, 4.732, 11.71], [0.268, 4.088, 5.611], [0.856, 7.983, 5.712], [8.359, 4.892, 23.676], [9.364, 9.935, 17.927], [1.815, 3.139, 23.3], [9.492, 4.841, 20.077], [8.357, 1.392, 23.672], [0.344, 10.14, 21.915], [9.73, 8.389, 22.202], [1.758, 1.382, 19.249], [6.961, 4.962, 19.748], [0.342, 3.141, 21.913], [8.05, 6.643, 19.633], [3.65, 8.159, 14.478], [1.406, 6.578, 18.101], [3.066, 10.147, 21.717], [9.478, 8.412, 20.084], [1.816, 10.14, 23.303], [1.816, 6.638, 23.296], [7.066, 6.639, 23.304], [1.643, 4.75, 19.791], [2.798, 3.091, 19.624], [4.482, 8.392, 22.199], [5.497, 8.515, 18.394], [3.11, 8.392, 23.669], [8.184, 10.226, 19.581], [0.207, 4.944, 18.367], [6.962, 8.364, 19.785], [7.062, 3.139, 23.301], [9.433, 6.6, 18.163], [8.113, 3.11, 19.618], [2.83, 6.659, 19.549], [0.667, 1.391, 23.729], [6.922, 1.41, 19.784], [3.11, 4.889, 23.667], [9.73, 1.39, 22.201], [2.837, 10.242, 19.67], [5.919, 8.394, 23.729], [5.592, 3.139, 21.911], [4.19, 8.397, 20.042], [6.64, 3.165, 18.015], [4.024, 3.103, 18.027], [5.489, 1.415, 18.286], [3.068, 6.641, 21.713], [4.15, 4.952, 20.006], [5.594, 6.642, 21.914], [4.477, 1.389, 22.201], [0.669, 4.893, 23.726], [8.402, 2.208, 15.253], [8.318, 10.14, 21.718], [7.065, 10.14, 23.301], [9.728, 4.89, 22.201], [8.36, 8.39, 23.674], [3.293, 3.967, 16.118], [0.669, 8.387, 23.727], [4.554, 6.892, 15.741], [0.116, 8.264, 18.32], [9.399, 1.432, 20.032], [2.903, 5.664, 15.098], [2.221, 0.054, 15.099], [1.676, 8.588, 19.596], [8.316, 6.64, 21.718], [0.344, 6.639, 21.907], [5.918, 4.89, 23.726], [6.774, 10.18, 17.997], [4.175, 6.796, 17.979], [4.481, 4.89, 22.197], [5.916, 1.389, 23.727], [3.063, 3.136, 21.714], [3.108, 1.392, 23.677], [9.229, 3.454, 17.865], [8.314, 3.144, 21.717], [1.19, 8.964, 16.792], [5.596, 10.141, 21.908], [1.061, 8.502, 14.041], [5.432, 4.909, 18.408], [1.54, 3.805, 17.214], [4.212, 1.421, 20.077], [2.909, 9.673, 13.265], [6.785, 6.757, 17.676], [4.057, 10.209, 18.069], [7.738, 3.636, 16.384], [2.108, 6.824, 13.522], [5.304, 8.695, 16.381], [3.649, 2.737, 14.676], [5.429, 1.225, 16.308], [8.368, 5.392, 15.967], [8.363, 8.108, 15.921], [5.054, 4.851, 16.389], [8.149, 10.005, 15.961], [9.447, 9.506, 12.34], [0.295, 1.519, 17.057], [4.272, 10.297, 15.77]]}, "structure_after_r2SCAN": {"cell_angstrom": [10.5, 10.5, 29.0], "elements": "O O O Si O O Si Si O O O O O O Si O O Si Si O O O Si O O Si Si Si Si O O O Si Si O O O O O O O O O Si O Si O O O O O O Si Si Si O Si O Si O Si O O Si O Si Si O O O O O O O Hf O O O Hf O O O Hf O O O O Hf Hf Hf O Hf Hf Hf O Hf Hf O Hf O Hf Hf O O O Hf Hf O O O O O Hf O O O Hf O O O Hf Hf O Hf O Hf Hf O O O O O O O O O Hf O O O O O O O O Sc O O Sc O O Sc Sc O O O O O O Sc Ba Ba Sc", "tags": "0010101110110011100001100000111101010111100011001100110001111111000011002121222112111212221121211121112122122111121222122221211111122211222212121111111111111111111", "positions_angstrom": [[1.993, 1.491, 8.865], [4.124, 2.274, 7.469], [2.84, 8.158, 12.074], [9.264, 4.665, 5.944], [1.9, 10.369, 11.472], [5.684, 2.677, 5.437], [4.93, 9.084, 9.176], [3.789, 4.1, 11.131], [8.492, 8.704, 9.832], [8.797, 4.752, 7.499], [6.479, 7.34, 14.866], [0.803, 5.809, 9.798], [2.145, 7.383, 7.929], [10.11, 0.345, 8.621], [6.568, 5.329, 10.708], [4.522, 0.846, 13.681], [3.568, 3.544, 9.653], [0.971, 0.713, 7.858], [4.201, 2.12, 5.863], [4.209, 0.537, 5.501], [8.827, 8.846, 5.954], [4.187, 2.834, 12.042], [8.69, 10.31, 9.234], [0.707, 1.694, 6.575], [6.186, 9.282, 5.933], [2.077, 8.446, 6.696], [9.853, 7.606, 6.264], [4.667, 9.713, 6.321], [4.7, 2.453, 13.522], [8.403, 0.639, 10.526], [7.615, 4.542, 11.66], [6.74, 4.786, 9.176], [0.854, 7.152, 8.893], [8.838, 3.51, 11.345], [7.365, 2.613, 7.568], [5.024, 5.154, 11.163], [4.688, 10.034, 7.91], [3.455, 8.892, 9.732], [0.648, 6.425, 12.503], [0.928, 8.345, 10.031], [10.093, 10.893, 15.101], [10.065, 7.369, 7.89], [2.804, 2.816, 5.29], [7.881, 3.848, 8.486], [5.96, 9.427, 10.427], [7.698, 2.103, 13.849], [1.689, 9.894, 7.301], [1.978, 3.761, 7.567], [10.33, 4.103, 11.573], [6.995, 6.882, 10.903], [3.549, 8.567, 6.02], [7.71, 10.076, 7.957], [2.238, 8.954, 10.773], [0.892, 5.314, 11.371], [2.926, 2.761, 8.436], [8.186, 3.61, 5.271], [1.425, 3.113, 6.181], [5.909, 7.819, 8.708], [0.992, 10.101, 15.182], [7.548, 0.52, 14.112], [6.959, 8.176, 9.948], [8.656, 2.401, 12.554], [6.268, 2.874, 13.685], [7.667, 7.348, 15.978], [9.304, 6.249, 5.528], [7.235, 2.443, 5.946], [7.643, 9.903, 6.347], [7.726, 0.898, 5.655], [8.734, 3.243, 9.74], [2.428, 4.796, 11.651], [0.268, 4.088, 5.611], [0.856, 7.983, 5.712], [8.49, 5.564, 23.561], [9.505, 10.592, 17.842], [1.946, 3.812, 23.185], [9.642, 5.5, 19.964], [8.488, 2.065, 23.557], [0.475, 10.813, 21.8], [9.861, 9.062, 22.086], [1.904, 2.029, 19.109], [7.118, 5.602, 19.642], [0.473, 3.814, 21.798], [8.206, 7.286, 19.507], [3.643, 8.704, 14.507], [1.568, 7.228, 17.992], [3.198, 10.82, 21.602], [9.62, 9.062, 19.971], [1.947, 10.813, 23.187], [1.947, 7.311, 23.181], [7.198, 7.312, 23.189], [1.785, 5.439, 19.743], [2.914, 3.761, 19.481], [4.613, 9.064, 22.084], [5.625, 9.146, 18.283], [3.241, 9.064, 23.553], [8.317, 10.881, 19.47], [0.381, 5.588, 18.289], [7.111, 9.009, 19.646], [7.194, 3.812, 23.186], [9.596, 7.234, 18.048], [8.272, 3.75, 19.493], [2.986, 7.308, 19.445], [0.798, 2.063, 23.613], [7.065, 2.053, 19.671], [3.241, 5.562, 23.552], [9.861, 2.063, 22.086], [2.962, 10.898, 19.567], [6.05, 9.066, 23.614], [5.723, 3.811, 21.796], [4.335, 9.036, 19.939], [6.817, 3.781, 17.893], [4.238, 3.77, 17.968], [5.602, 2.058, 18.174], [3.2, 7.314, 21.598], [4.298, 5.617, 19.894], [5.725, 7.314, 21.799], [4.608, 2.062, 22.086], [0.8, 5.565, 23.611], [8.403, 2.644, 15.248], [8.449, 10.813, 21.602], [7.196, 10.813, 23.186], [9.859, 5.563, 22.086], [8.491, 9.063, 23.559], [3.515, 4.48, 16.04], [0.8, 9.06, 23.612], [4.692, 7.464, 15.651], [0.266, 8.907, 18.22], [9.546, 2.094, 19.921], [3.011, 6.175, 15.122], [2.244, 0.613, 14.87], [1.817, 9.243, 19.489], [8.448, 7.313, 21.603], [0.475, 7.312, 21.792], [6.049, 5.562, 23.61], [6.909, 10.833, 17.857], [4.339, 7.41, 17.873], [4.612, 5.562, 22.082], [6.047, 2.062, 23.612], [3.194, 3.808, 21.598], [3.24, 2.064, 23.561], [9.403, 4.111, 17.739], [8.445, 3.816, 21.602], [1.309, 9.664, 16.699], [5.727, 10.814, 21.793], [1.024, 8.982, 14.016], [5.602, 5.54, 18.304], [1.799, 4.377, 17.28], [4.339, 2.08, 19.958], [2.97, 10.086, 13.137], [6.942, 7.349, 17.556], [4.198, 10.797, 17.994], [7.884, 4.237, 16.257], [2.027, 7.258, 13.636], [5.429, 9.285, 16.284], [3.717, 3.267, 14.548], [5.337, 1.861, 16.228], [8.498, 5.984, 15.795], [8.543, 8.686, 15.864], [5.253, 5.423, 16.259], [8.232, 10.578, 15.976], [9.329, 9.868, 12.4], [0.43, 2.152, 16.893], [4.276, 10.812, 15.699]]}, "run_times": ["melt and quench of 2 cells with the learned potential PET-MAD, 64 runs (163 atoms): 2,089 to 5,390 s each on 4 vCPUs (AMD EPYC, Intel Xeon).", "r²SCAN relaxation, 128 runs (163 atoms): 116 to 1,160 s each on 16 vCPUs (AMD EPYC, Intel Xeon).", "HSE06 single point, 4 runs (163 atoms): 442 to 1,558 s each on 16 vCPUs (AMD EPYC, Intel Xeon)."]}